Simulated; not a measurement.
{"formula": "Fr4KBr5", "space_group": "I4/m", "property": "refractive index and optical absorption", "method": {"name": "r²SCAN+rVV10 by independent particles, moved to HSE06's gap, without excitons, local fields, phonons or spin–orbit coupling", "program": "dft", "known_error": "In our tests on 54 crystals with direct gaps over 1.2 eV, it missed the refractive index measured below the gap by 3% on average, while Abbe numbers were about a quarter too high, and absorption near the edge was often only half the measured."}, "notes": ["The onsets rest on HSE06's gap, which is too narrow in such halides, and leave out excitons, which lower a real edge and so take back part of that error. In our tests on five, that gap lay from 1.5 eV under the measured edge of absorption to 0.3 above it.", "The remaining notes are on the crystal's structure and ground state.", "Nearly all the compounds of Fr from which the hull is built are copies of like elements' compounds, so a missing competing phase is likelier than usual.", "The gap of a halide in r²SCAN+rVV10 is typically 25 to 35% too narrow, by our tests.", "With spin–orbit coupling a gap in r²SCAN+rVV10 is usually too narrow, so it needn't be nearer the real one than the gap without."], "caution": "Some of these results are doubtful; see the notes after them.", "values": {"refractive_index_at_long_wavelengths": 1.65, "electronic_permittivity": 2.72, "refractive_index_at_589_nm": 1.68, "birefringence_at_long_wavelengths": 0.001, "birefringence_at_589_nm": 0.001, "abbe_number": 37, "onset_of_direct_absorption_at_1_per_μm_eV": 5.12, "onset_above_band_gap_eV": 0.09, "onset_of_direct_absorption_at_10_per_μm_eV": 5.96, "direct_absorption_at_589_nm_per_μm": 0, "efficiency_of_an_ideal_solar_cell_0.5_μm_thick_by_direct_absorption_percent": 0.0}, "structure": {"cell": {"a": 11.37, "c": 7.247}, "sites": [["Fr", "8h", 0.1976, 0.4088, 0], ["K", "2a", 0, 0, 0], ["Br", "2b", 0, 0, 0.5], ["Br", "8h", 0.0961, 0.7237, 0]], "relaxed_in": "r²SCAN+rVV10", "starting_structure": "a guess, made by putting other elements into another crystal's structure, with its cell estimated from like compounds, by learned potentials and a fit to DFT's volumes"}, "ground_state": {"method": "r²SCAN+rVV10", "program": "dft", "energy_above_hull_meV_per_atom": 59, "magnetic_order": "none"}, "notes_on_the_results": {"notes": ["Every transition is moved up by 0.67 eV, which makes the least direct gap 5.03 eV, as in HSE06. That is also its band gap.", "The transition across r²SCAN+rVV10's least direct gap, at Γ, is forbidden or nearly so: its Kane energy 2|p|²/m is under 0.01 eV. The first transition at that point whose mean Kane energy is 1 eV or more lies 0.08 eV higher.", "The polarisations' onsets lie close together: their spread, from where one reaches 1 per μm to where all do, is 0.02 eV.", "Up to 12 eV, the mean ε₂, smoothed by 0.1 eV, has peaks of 3.1 at 8.0 eV and 4.1 at 9.8 eV.", "Spin–orbit coupling, which is left out, narrows the least direct gap by 0.17 eV, and may move the onsets by as much."]}, "run_times": {"this_property": ["HSE06 single point with band energies (10 atoms, 3×3×3 k-mesh, bands at 4 k-points): 42 s on 32 vCPUs (AMD EPYC).", "r²SCAN+rVV10 single point with independent-particle optics, 2 runs (10 atoms, 45 k-points): 32 s (1 k-point for the optics, 34 empty bands) and 2.6 min (77 empty bands, k·p interpolation between the k-points) on 4 vCPUs (AMD EPYC).", "Together these used 35 vCPU-minutes."]}}